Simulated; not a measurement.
{"formula": "CaAuZn11", "space_group": "C2/m", "property": "Mössbauer parameters", "of": {"nucleus": "197Au"}, "method": {"name": "r²SCAN", "program": "dft", "known_error": "Those of linear gold(I) were 11 to 38% too small, and those of square-planar gold(III) up to 1.9 mm/s off, most of all where the measured one is near zero."}, "notes": ["Spin–orbit coupling is left out, which can move the gradients at and beside Au. In our tests it moved some heavy elements' by next to nothing, and Bi's in Bi₂Se₃ by over half.", "The line was fitted to shifts from −1.47 to +2.45 mm/s, so one outside that range may be further off."], "values": {"sites": {"Au": {"isomer_shift_mm_per_s": null, "quadrupole_splitting_mm_per_s": -0.31, "Vzz_1e21_V_per_m2": -2.9, "asymmetry": 0.35, "Vzz_axis": "at 43° to its shortest bond (to Zn)"}}}, "structure": {"cell": {"a": 5.179, "b": 12.649, "c": 6.756, "beta": 112.3}, "sites": [["Ca", "2a", 0, 0, 0], ["Au", "2c", 0, 0, 0.5], ["Zn", "2d", 0, 0.5, 0.5], ["Zn", "4e", 0.25, 0.25, 0], ["Zn", "8j", 0.103, 0.3873, 0.2175], ["Zn", "8j", 0.1864, 0.1788, 0.3542]], "relaxed_in": "r²SCAN", "starting_structure": "a calculated one from the Alexandria database"}, "ground_state": {"method": "r²SCAN", "program": "dft", "energy_above_hull_meV_per_atom": 52, "magnetic_order": "none"}, "notes_on_the_results": {"notes": ["The parameters are for atoms at rest. Velocities are for the γ ray of 77.3 keV. The splitting has the sign of eQVzz, for the ground level's tabulated quadrupole moment Q of +547 mb (Stone, IAEA, INDC(NDS)-0833, 2021).", "At Au the isomer shift comes out as +2.89 mm/s.", "At Au, a coarser mesh of k-points changes the quadrupole splitting by 0.03 mm/s.", "By Löwdin's projections in the DFT code, Au's d orbitals hold 9.75 electrons, and dxy + dx²−y² − (dxz + dyz)/2 − dz² is +0.02, with z along the axis of Vzz. These counts move charge from anions to cations, so they compare only between sites with like neighbours, and to about 0.03 electron. A positive imbalance makes Vzz more positive, but uneven p orbitals, which aren't counted, often outweigh it.", "The isomer shift is against a source in Pt, from the density at the nucleus by a straight line that is fitted to the measured shifts of 12 sites. It misses those by nearly a fifth of their range, so the shift isn't given as a value."]}, "run_times": {"this_property": ["r²SCAN single point with electric field gradients (13 atoms, 900 k-points): 2.2 min on 4 vCPUs (Intel Xeon).", "r²SCAN single point with electric field gradients on a coarser k-mesh as a check (13 atoms, 450 k-points): 91 s on 4 vCPUs (Intel Xeon).", "r²SCAN single point (13 atoms, 450 k-points): 24 s on 16 vCPUs (AMD EPYC).", "Together these used 21 vCPU-minutes."]}}